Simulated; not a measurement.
{"formula": "SrLaON", "space_group": "Pbcm", "property": "electric field gradients and quadrupole couplings", "method": {"name": "r²SCAN", "program": "dft", "known_error": "In our tests on 74 crystals, 83 quadrupole couplings of various elements lay typically 10% from the measured ones, and within 25% four times in five, though small ones can be far off."}, "notes": ["The gradients are for atoms at rest. Vzz is the tensor's principal value of largest size. A coupling is the size of eQVzz/h, for the isotope's tabulated quadrupole moment Q (Stone, IAEA, INDC(NDS)-0833, 2021).", "The remaining notes are on the crystal's structure and ground state.", "The crystal's relaxation began in space group Pca2_1 with 16 atoms in the primitive cell, and ended within 0.03 Å of the higher symmetry of space group Pbcm.", "The gap in r²SCAN is typically 20 to 30% too narrow, by our tests."], "caution": "Some of these results are doubtful; see the notes after them.", "values": {"sites": {"Sr": {"Vzz_1e21_V_per_m2": 1.44, "asymmetry": 0.39, "isotope": "87Sr", "quadrupole_coupling_size_MHz": 10.6, "highest_NQR_line_MHz": 1.75}, "La": {"Vzz_1e21_V_per_m2": -5.96, "asymmetry": 0.29, "isotope": "139La", "quadrupole_coupling_size_MHz": 29.7, "highest_NQR_line_MHz": 6.31}, "O": {"Vzz_1e21_V_per_m2": 0.44, "asymmetry": 0.96, "isotope": "17O", "quadrupole_coupling_size_MHz": 0.273, "highest_NQR_line_MHz": 0.073}, "N": {"Vzz_1e21_V_per_m2": 1.26, "asymmetry": 0.69, "Vzz_axis": "towards a neighbouring Sr", "isotope": "14N", "quadrupole_coupling_size_MHz": 0.623, "highest_NQR_line_MHz": 0.575}}}, "structure": {"cell": {"a": 8.695, "b": 7.348, "c": 5.251}, "sites": [["Sr", "4d", 0.1231, 0.0837, 0.25], ["La", "4d", 0.3729, 0.5777, 0.25], ["O", "4d", 0.1243, 0.4193, 0.25], ["N", "4d", 0.3827, 0.9103, 0.25]], "relaxed_in": "r²SCAN", "starting_structure": "a calculated one from the Open Quantum Materials Database"}, "ground_state": {"method": "r²SCAN", "program": "dft", "energy_above_hull_meV_per_atom": 74, "magnetic_order": "none"}, "notes_on_the_results": {"notes": ["By Löwdin's projections, N's p orbital along the axis of Vzz holds 1.38 electrons, and the two across it 1.39 each on average. These counts move charge from anions to cations, so they compare only between sites with like neighbours, and to about 0.03 electron. In our tests an imbalance of under 0.2 electron followed the gradient poorly.", "Where the asymmetry is near 1, Vzz's sign and axis say little."]}, "run_times": {"this_property": ["r²SCAN single point with electric field gradients (16 atoms, 120 k-points): 21 s on 4 vCPUs (AMD EPYC).", "r²SCAN single point (16 atoms, 120 k-points): 28 s on 4 vCPUs (AMD EPYC).", "Together these used 3.3 vCPU-minutes."]}}